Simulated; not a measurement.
{"material": "amorphous SiO₂/largely crystalline HfO₂ with an oxide layer of 75% Nb and 25% Zr", "family": "dipole layers between amorphous silica and largely crystalline hafnia", "design": {"dopant": "Nb", "codopant": "Zr", "share": 25}, "added_cations_1e14_per_cm2": {"Nb": 5.44, "Zr": 1.81}, "method": "Learned potentials made this structure. NEP89 quenched the two films, and PET-MAD relaxed them, and then, with every mass set to 25 u, melted the middle of the stack at 5000 K, held it at 3200 K for 4.5 ps, cooled it to 1400 K in 9 ps and then to 100 K, and relaxed it. r²SCAN at 500 eV (PAW, Γ point, dipole correction) then relaxed it for up to 12 steps, towards 0.12 eV/Å. Atoms tagged 0 stayed where the potentials put them, and those tagged 2 moved as one body. The undoped stacks' and crystalline oxides' values were calculated beforehand in the DFT code, with the same PAW files. A threshold shift is the vacuum step of a blank, which is the same stack with a layer of HfO₂, less this stack's.", "check_against_measurements": "This method missed its check: for six elements, differences between mean shifts were 0.32 V off, where 0.25 was allowed and predicting no change gives 0.44. That supports a large change's direction, and not its size. The other quantities are unchecked. No measured shift was compared for Nb. No measured shift was compared for Zr.", "limits": "There is no silicon channel, gate metal or fixed charge, and the layer was put at the interface by hand. The potentials have no explicit long-range electrostatics. PET-MAD's energies favour large dipoles more than r²SCAN's do, so it probably exaggerates differences between layers. The slab's free faces can set its gap. The melt's height is fixed by an assumed volume for each oxide, which the added thickness mostly repeats.", "note": "This is one small glass. Its step scatters from glass to glass by 0.6 to 1.2 V, depending on the layer, so only the mean of many is a prediction. A state's shares are as the DFT code divides it among the atoms, and another division would give other shares.", "zero_of_the_shifts": "The blank only adds HfO₂ to HfO₂, which should shift nothing, yet its vacuum step lies 0.26 ± 0.05 V from that of the stack with no layer, for an unknown cause. So the zero of these shifts is unsure by about that much, and those from the blank were mostly more negative than the measured ones. This layer's mean shift is negative from the blank and positive from the stack with no layer, so the calculation doesn't show which way it moves a threshold.", "threshold_shift_of_all_cells_V": {"mean": -0.156, "standard_error": 0.06, "cells": 126, "mean_from_the_stack_with_no_layer": 0.112}, "r2SCAN": {"vacuum_step_hafnia_less_silica_eV": -0.958, "slab_gap_eV": 3.438, "highest_filled_state_shares": {"O": 0.94, "Si": 0.0, "Hf": 0.04, "Nb": 0.02, "Zr": 0.0}, "lowest_empty_state_shares": {"O": 0.31, "Si": 0.0, "Hf": 0.07, "Nb": 0.61, "Zr": 0.0}, "threshold_shift_V": -0.717, "largest_force_left_eV_per_angstrom": 0.062, "dopants": {"Nb": {"effective_coordination_number": 4.89, "oxygen_bond_angstrom": 1.936, "share_of_its_oxygens_on_Si": 0.18, "share_of_its_oxygens_on_Hf": 0.75}, "Zr": {"effective_coordination_number": 4.82, "oxygen_bond_angstrom": 2.035, "share_of_its_oxygens_on_Si": 0.4, "share_of_its_oxygens_on_Hf": 0.5}}, "Si_O_Si_bridges": 41, "oxygens_on_one_Si": 13, "O_O_bonds": 0}, "structure_from_the_learned_potentials": {"cell_angstrom": [10.5, 10.5, 30.0], "elements": "O O O Si O O O Si Si Si O O O O Si O O O O O O O O O O Si Si O O O Si Si O Si O O Si O O O Si Si Si O Si O O Si O O O O O O O O Si O Si O O Si Si O Si O Si Si O Si O O O Hf O O Hf O O Hf O O O Hf O O Hf Hf Hf O O Hf Hf O O O Hf Hf O O O O O O O Hf O Hf Hf Hf O O O O O O O Hf O O Hf O O Hf O Hf O O O Hf Hf O Hf O O O O O O O O Hf Hf O O O Nb O O Zr O O O O O Nb O Nb O Nb Nb O O O O Nb O O O O Zr", "tags": "100111011010110110000010100110101110001000001010011100100010110000110111221221111112122221112211212222122111121212221111221121111111212112222121111111111111111111111111111", "positions_angstrom": [[8.453, 8.547, 12.076], [8.244, 7.063, 5.336], [1.873, 1.411, 7.156], [2.222, 2.566, 11.39], [9.251, 2.171, 16.05], [2.314, 6.164, 10.334], [1.326, 9.439, 7.425], [6.421, 6.017, 10.695], [10.028, 2.727, 9.793], [7.905, 9.722, 8.632], [7.398, 2.397, 12.406], [9.821, 8.393, 6.615], [6.281, 7.505, 11.199], [2.848, 1.104, 11.396], [4.308, 3.884, 6.545], [7.77, 0.14, 16.454], [5.851, 3.069, 10.239], [9.495, 9.501, 8.962], [7.973, 9.884, 5.421], [5.726, 4.216, 5.822], [7.394, 2.097, 5.689], [3.8, 10.243, 7.65], [9.068, 0.481, 13.218], [7.485, 3.846, 7.738], [7.287, 5.913, 9.342], [7.238, 3.66, 6.125], [0.405, 1.994, 6.905], [9.918, 2.946, 13.167], [7.017, 4.917, 11.724], [1.698, 5.361, 7.892], [3.423, 5.414, 11.221], [2.68, 9.256, 8.272], [3.217, 5.622, 12.788], [2.382, 10.026, 11.384], [9.27, 1.766, 10.831], [7.784, 0.582, 7.751], [1.443, 4.853, 6.361], [3.001, 4.612, 5.85], [3.311, 3.736, 10.7], [8.394, 4.509, 5.347], [8.338, 4.94, 8.596], [3.43, 1.327, 7.545], [1.965, 6.646, 8.831], [0.536, 7.417, 8.888], [6.998, 8.922, 11.512], [4.382, 4.26, 8.149], [9.301, 4.179, 9.652], [0.031, 8.687, 8.017], [7.431, 8.528, 7.593], [2.444, 9.6, 9.824], [6.006, 9.563, 12.639], [3.572, 7.793, 14.796], [0.649, 3.451, 6.268], [0.347, 5.81, 5.558], [7.108, 9.717, 10.053], [4.195, 2.248, 6.458], [9.213, 5.822, 5.873], [9.158, 5.789, 7.5], [6.354, 3.423, 11.784], [9.852, 1.128, 6.025], [3.422, 5.367, 15.834], [0.795, 3.001, 14.051], [8.248, 0.815, 6.197], [3.086, 7.684, 8.212], [8.273, 8.459, 6.178], [10.147, 2.132, 8.3], [6.83, 9.319, 16.604], [4.46, 3.296, 9.467], [3.798, 1.894, 9.017], [8.935, 1.858, 12.446], [6.048, 9.355, 18.057], [4.841, 5.621, 10.486], [9.157, 1.116, 22.388], [5.234, 9.953, 23.088], [4.702, 6.394, 20.532], [3.96, 2.81, 24.286], [5.433, 6.274, 22.776], [3.1, 0.323, 19.829], [9.484, 8.013, 21.998], [9.795, 8.085, 19.699], [1.034, 4.473, 14.718], [9.974, 6.08, 20.628], [5.291, 2.561, 20.42], [2.853, 7.836, 24.032], [5.771, 9.24, 15.385], [1.065, 4.486, 22.593], [5.327, 2.74, 22.746], [7.787, 1.074, 23.924], [0.395, 6.482, 22.576], [9.947, 9.21, 15.225], [4.571, 4.049, 18.222], [1.581, 1.619, 19.413], [2.613, 4.489, 23.895], [3.414, 9.791, 24.481], [8.956, 4.004, 22.131], [7.239, 6.736, 21.792], [10.494, 2.684, 22.853], [5.152, 0.397, 19.177], [6.032, 8.222, 23.578], [6.882, 6.061, 24.273], [3.819, 4.393, 22.25], [6.347, 4.459, 22.369], [7.869, 7.625, 19.483], [8.747, 9.594, 23.886], [1.158, 8.431, 23.123], [2.835, 3.982, 17.364], [2.385, 3.438, 19.618], [1.874, 6.279, 14.278], [3.073, 5.209, 20.36], [8.008, 7.695, 23.447], [1.79, 2.247, 17.498], [9.156, 2.743, 24.405], [1.062, 1.659, 14.951], [1.482, 2.819, 24.458], [1.583, 6.245, 24.337], [1.137, 0.827, 22.917], [3.549, 8.179, 18.673], [5.919, 7.541, 19.286], [6.137, 5.57, 14.849], [8.944, 6.066, 15.84], [10.244, 9.924, 22.324], [3.886, 7.863, 22.374], [1.066, 9.14, 20.506], [7.354, 2.212, 16.289], [6.17, 0.13, 24.664], [10.049, 0.379, 16.475], [9.294, 10.002, 20.52], [0.218, 2.152, 20.794], [7.207, 4.203, 17.072], [2.992, 8.628, 20.509], [3.367, 7.125, 16.949], [5.476, 6.768, 17.364], [7.919, 4.387, 23.771], [5.15, 9.267, 20.534], [6.45, 1.012, 22.359], [4.998, 3.526, 12.644], [6.671, 5.359, 19.362], [6.68, 2.826, 24.254], [9.312, 6.119, 23.783], [3.836, 1.014, 22.41], [4.038, 6.102, 24.295], [8.218, 5.268, 20.679], [2.712, 1.21, 24.056], [10.006, 1.17, 18.545], [1.523, 10.3, 16.725], [1.998, 3.039, 12.888], [8.856, 1.319, 20.057], [3.484, 2.87, 15.696], [3.38, 9.133, 12.293], [4.729, 4.011, 14.533], [0.561, 7.366, 13.426], [6.125, 2.724, 14.907], [0.891, 9.92, 11.939], [7.717, 7.949, 16.561], [6.21, 1.934, 17.939], [9.973, 7.582, 16.558], [1.027, 2.873, 10.374], [2.797, 0.985, 16.099], [1.383, 7.194, 16.125], [4.508, 9.227, 13.885], [7.094, 5.944, 16.334], [3.653, 0.239, 14.497], [9.799, 9.135, 17.791], [7.186, 0.691, 19.766], [4.085, 0.61, 17.363], [6.171, 3.49, 19.068], [2.011, 6.679, 21.056], [2.599, 5.777, 18.317], [8.074, 3.25, 19.813], [10.251, 6.772, 18.172], [10.005, 9.142, 13.119]]}, "structure_after_r2SCAN": {"cell_angstrom": [10.5, 10.5, 30.0], "elements": "O O O Si O O O Si Si Si O O O O Si O O O O O O O O O O Si Si O O O Si Si O Si O O Si O O O Si Si Si O Si O O Si O O O O O O O O Si O Si O O Si Si O Si O Si Si O Si O O O Hf O O Hf O O Hf O O O Hf O O Hf Hf Hf O O Hf Hf O O O Hf Hf O O O O O O O Hf O Hf Hf Hf O O O O O O O Hf O O Hf O O Hf O Hf O O O Hf Hf O Hf O O O O O O O O Hf Hf O O O Nb O O Zr O O O O O Nb O Nb O Nb Nb O O O O Nb O O O O Zr", "tags": "100111011010110110000010100110101110001000001010011100100010110000110111221221111112122221112211212222122111121212221111221121111111212112222121111111111111111111111111111", "positions_angstrom": [[8.521, 8.839, 12.029], [8.244, 7.063, 5.336], [1.873, 1.411, 7.156], [2.233, 2.726, 11.331], [9.388, 2.753, 15.874], [2.326, 6.211, 10.343], [1.326, 9.439, 7.425], [6.481, 6.09, 10.712], [10.05, 2.763, 9.771], [7.905, 9.722, 8.632], [7.358, 2.433, 12.362], [9.821, 8.393, 6.615], [6.442, 7.556, 11.291], [2.934, 1.301, 11.374], [4.308, 3.884, 6.545], [7.873, 0.696, 16.225], [5.86, 3.114, 10.213], [9.495, 9.501, 8.962], [7.973, 9.884, 5.421], [5.726, 4.216, 5.822], [7.394, 2.097, 5.689], [3.8, 10.243, 7.65], [9.16, 0.768, 13.318], [7.485, 3.846, 7.738], [7.326, 5.948, 9.35], [7.238, 3.66, 6.125], [0.405, 1.994, 6.905], [9.854, 3.265, 13.051], [7.016, 4.956, 11.731], [1.698, 5.361, 7.892], [3.496, 5.514, 11.195], [2.68, 9.256, 8.272], [3.347, 5.795, 12.771], [2.427, 10.239, 11.322], [9.303, 1.84, 10.843], [7.784, 0.582, 7.751], [1.443, 4.853, 6.361], [3.001, 4.612, 5.85], [3.341, 3.855, 10.63], [8.394, 4.509, 5.347], [8.338, 4.94, 8.596], [3.43, 1.327, 7.545], [1.965, 6.646, 8.831], [0.536, 7.417, 8.888], [7.037, 9.045, 11.482], [4.382, 4.26, 8.149], [9.315, 4.207, 9.645], [0.031, 8.687, 8.017], [7.431, 8.528, 7.593], [2.454, 9.694, 9.801], [6.041, 9.779, 12.524], [3.65, 8.224, 14.697], [0.649, 3.451, 6.268], [0.347, 5.81, 5.558], [7.06, 9.761, 9.999], [4.195, 2.248, 6.458], [9.213, 5.822, 5.873], [9.158, 5.789, 7.5], [6.317, 3.478, 11.772], [9.852, 1.128, 6.025], [3.433, 5.847, 15.648], [0.737, 3.352, 13.927], [8.248, 0.815, 6.197], [3.086, 7.684, 8.212], [8.273, 8.459, 6.178], [10.147, 2.132, 8.3], [6.928, 9.886, 16.446], [4.466, 3.295, 9.449], [3.798, 1.894, 9.017], [8.938, 2.058, 12.432], [6.179, 9.945, 17.91], [4.892, 5.781, 10.458], [9.162, 1.783, 22.151], [5.238, 10.62, 22.852], [4.686, 7.021, 20.309], [3.965, 3.477, 24.049], [5.438, 6.94, 22.539], [3.19, 0.93, 19.609], [9.496, 8.679, 21.756], [9.852, 8.721, 19.489], [1.005, 4.83, 14.565], [9.999, 6.712, 20.437], [5.316, 3.184, 20.16], [2.858, 8.503, 23.795], [5.822, 9.779, 15.27], [1.07, 5.153, 22.356], [5.332, 3.407, 22.509], [7.792, 1.74, 23.687], [0.4, 7.149, 22.339], [10.15, 9.635, 15.098], [4.668, 4.561, 17.868], [1.631, 2.181, 19.212], [2.618, 5.156, 23.658], [3.419, 10.458, 24.244], [8.959, 4.668, 21.897], [7.233, 7.408, 21.545], [10.5, 3.351, 22.616], [5.246, 1.008, 18.992], [6.037, 8.888, 23.34], [6.886, 6.728, 24.036], [3.824, 5.06, 22.013], [6.352, 5.126, 22.132], [7.946, 8.158, 19.256], [8.752, 10.261, 23.649], [1.164, 9.098, 22.886], [2.872, 4.495, 17.179], [2.442, 4.015, 19.376], [1.902, 6.598, 14.184], [3.048, 5.842, 20.158], [8.013, 8.362, 23.21], [1.875, 2.734, 17.296], [9.161, 3.41, 24.168], [1.066, 2.014, 14.815], [1.487, 3.486, 24.221], [1.588, 6.912, 24.1], [1.142, 1.494, 22.68], [3.607, 8.782, 18.446], [5.975, 8.124, 19.093], [6.136, 6.142, 14.672], [8.984, 6.616, 15.633], [10.249, 10.59, 22.087], [3.892, 8.53, 22.137], [1.112, 9.832, 20.263], [7.488, 2.797, 16.091], [6.176, 0.797, 24.426], [10.154, 0.914, 16.252], [9.324, 10.649, 20.286], [0.256, 2.792, 20.562], [7.311, 4.784, 16.892], [3.04, 9.281, 20.27], [3.44, 7.658, 16.779], [5.527, 7.35, 17.16], [7.924, 5.054, 23.534], [5.211, 9.89, 20.344], [6.455, 1.679, 22.122], [4.931, 3.631, 12.564], [6.658, 5.974, 19.129], [6.686, 3.493, 24.017], [9.316, 6.786, 23.546], [3.842, 1.681, 22.173], [4.043, 6.768, 24.058], [8.229, 5.934, 20.428], [2.717, 1.876, 23.82], [10.084, 1.762, 18.319], [1.629, 10.782, 16.618], [1.924, 3.329, 12.756], [8.927, 1.977, 19.828], [3.531, 3.343, 15.488], [3.406, 9.354, 12.236], [4.745, 4.508, 14.356], [0.642, 7.68, 13.249], [6.283, 3.387, 14.731], [0.919, 10.261, 11.836], [7.797, 8.504, 16.39], [6.322, 2.497, 17.708], [10.03, 8.086, 16.409], [1.071, 2.939, 10.265], [2.889, 1.449, 15.933], [1.428, 7.606, 15.939], [4.562, 9.627, 13.794], [7.126, 6.508, 16.132], [3.682, 0.67, 14.316], [9.842, 9.688, 17.6], [7.249, 1.356, 19.586], [4.21, 1.146, 17.161], [6.234, 4.08, 18.807], [2.012, 7.348, 20.817], [2.7, 6.315, 18.132], [8.135, 3.907, 19.573], [10.378, 7.336, 18.036], [10.093, 9.435, 13.029]]}, "run_times": ["melt and quench of 2 cells with the learned potential PET-MAD, 64 runs (171 atoms): 4,089 to 6,558 s each on 4 vCPUs (AMD EPYC).", "r²SCAN relaxation, 128 runs (171 atoms): 105 to 1,025 s each on 16 vCPUs (AMD EPYC, Intel Xeon).", "HSE06 single point, 4 runs (171 atoms): 503 to 756 s each on 16 vCPUs (AMD EPYC)."]}